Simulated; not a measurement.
{"formula": "LaOF", "space_group": "P4/nmm", "property": "surface energy and band edges", "of": {"face": "(0 0 1)", "termination": "half a plane of F, with La at 1.66 Å beneath it as cut"}, "method": {"name": "r²SCAN on a slab, with HSE06 for the band edges that are marked so", "program": "dft", "known_error": "In our tests on ten faces, ionisation energies were on average 0.4 eV off in HSE06 and 0.8 in r²SCAN, and up to 1.1 and 1.7 too low (MgO), and seven faces' affinities 0.3 and 0.4 eV off on average, and up to 0.9 and 1.2; the surface energy is untested."}, "notes": ["The band edges are the crystal's own, and leave out the face's states in the gap.", "The cut leaves half of one plane on each side, and a face that ends in a whole plane can have very different values.", "The cut breaks 24.1 La–F (2.63 Å) bonds per nm², for the two new faces together.", "The slab is bare and stoichiometric. A learned potential (PET-OMat) chose its cut and starting positions, from which r²SCAN relaxed it, with its middle held. A reconstruction may have been missed.", "The remaining notes are on the crystal's structure and ground state.", "The gap in r²SCAN is typically 20 to 30% too narrow, by our tests."], "structure": {"origin_choice": 2, "cell": {"a": 4.076, "c": 5.827}, "sites": [["La", "2c", 0.25, 0.25, 0.2156], ["O", "2a", 0.75, 0.25, 0], ["F", "2b", 0.75, 0.25, 0.5]], "relaxed_in": "r²SCAN", "starting_structure": "a calculated one from the Materials Project", "slab": {"atoms": 24, "thickness_A": 23.3, "surface_cell": {"a": 4.08, "b": 4.08, "gamma": 90.0}}}, "values": {"surface_energy_J_per_m2": 0.88, "ionisation_energy_eV": 6.94, "electron_affinity_eV": 1.89, "ionisation_energy_hse06_eV": 7.62, "electron_affinity_hse06_eV": 1.26, "gap_at_face_eV": 4.77, "empty_surface_states_below_conduction_bottom_eV": 0.27, "tensile_surface_stress_averaged_over_directions_N_per_m": 0.5, "outer_atoms_move_out_from_slab_middle_A": {"F": -0.29}}, "ground_state": {"method": "r²SCAN", "program": "dft", "energy_above_hull_meV_per_atom": 0, "magnetic_order": "none"}, "run_times": {"this_property": ["The learned potential PET-OMat, first guess at the structure, which DFT may not use (6 atoms): 8 s on 4 vCPUs (AMD EPYC).", "The learned potential PET-OMat, screening and relaxations of candidate slabs, 3 runs (at most 128 atoms): from 32 s (1 face) to 2.1 min (12 faces) on 16 vCPUs, summing to 3.3 min.", "r²SCAN relaxation in a fixed cell, 2 runs (cell with vacuum): 23 s (18 atoms, 16 k-points, 4 steps) and 50 s (30 atoms, 12 k-points, 5 steps) on 4 vCPUs.", "r²SCAN relaxation in a fixed cell, 6 runs (cell with vacuum): from 13 s (24 atoms, 16 k-points, 4 steps) to 73 s (72 atoms, 8 k-points, 5 steps) on 16 vCPUs (AMD EPYC), summing to 3.0 min.", "r²SCAN single point, 12 runs: from 2 s (6 atoms, 5×5×5 k-mesh) to 82 s (30 atoms, 15 k-points, cell with vacuum) on 4 vCPUs, summing to 4.4 min.", "r²SCAN single point, 4 runs (cell with vacuum): from 15 s (36 atoms, 20 k-points) to 55 s (72 atoms, 10 k-points) on 16 vCPUs (AMD EPYC), summing to 1.9 min.", "r²SCAN single point with band energies, 4 runs (cell with vacuum): from 18 s (24 atoms, 25 k-points, bands at 39 k-points) to 2.4 min (72 atoms, 10 k-points, bands at 21 k-points) on 16 vCPUs (AMD EPYC), summing to 4.0 min.", "r²SCAN single point with band energies (6 atoms, 64 k-points, bands at 1 k-point): 5 s on 4 vCPUs (AMD EPYC).", "HSE06 single point with band energies (6 atoms, 64 k-points, bands at 4 k-points): 7 s on 16 vCPUs (AMD EPYC).", "HSE06 single point, 4 runs (cell with vacuum): from 78 s (18 atoms, 9 k-points) to 29 min (48 atoms, 6 k-points) on 16 vCPUs (AMD EPYC), summing to 41 min.", "Together these used 15 vCPU-hours.", "These runs were for 4 cuts of its faces together."]}}